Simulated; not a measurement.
{"formula": "TiPt12Sn3", "space_group": "P4/mmm", "property": "orbital make-up of the electronic states", "method": {"name": "r²SCAN, with Löwdin's projections of the states", "program": "our DFT code", "known_error": "In our tests on 61 crystals, our DFT code and VASP agreed within 0.05 eV on a centre and 1 point on a share nine times in ten, but another choice of orbitals often changes a share by 10 to 60% of itself, and typically moves a centre by 0.1 eV, or by 0.3 for an early metal's d and 0.7 for a metal's p."}, "notes": ["Our DFT code projects the states on free atoms' orbitals, made orthogonal by Löwdin's method, and our own script averages over energy, so counts and shares are approximate.", "A shell's centre is the mean energy of the middle 80% of its filled states, over all its element's atoms, and its marks are the means around their 10% and 90% points. Its count includes its share of the bonds, so a formally empty shell has one too.", "Energies are from the Fermi level, and states are counted down to −12 eV, or −17 for Ti 3d, Sn 5s and Sn 5p. A shell may have gaps between its marks, so its centre is a mean and needn't be a level. Weight in a distant band can pull a mark far out, and the centre too.", "Densities of states are of both spins, and are converged to about 5%, except beside narrow peaks and in dips. Those at the Fermi level are averaged over about 0.1 eV, so beside a steep edge they take in its tail.", "The rest of the states lies in shells that aren't named, such as most elements' outer s, or in no orbital, as between the atoms. Most metals' empty p shells aren't projected on, so their neighbours' counts and shares take in part of that weight.", "These states are calculated without spin–orbit coupling, which would split Pt 5d and Sn 5p."], "values": {"filled_shells": {"Ti 3d": {"electrons_per_atom": 2.7, "centre_eV": -3.36, "lower_mark_eV": -6.2, "upper_mark_eV": -1.2}, "Pt 5d": {"electrons_per_atom": 9.0, "centre_eV": -3.67, "lower_mark_eV": -6.1, "upper_mark_eV": -1.3}, "Sn 5s": {"electrons_per_atom": 1.4, "centre_eV": -8.43, "lower_mark_eV": -10.9, "upper_mark_eV": -1.5}, "Sn 5p": {"electrons_per_atom": 2.5, "centre_eV": -5.54, "lower_mark_eV": -8.0, "upper_mark_eV": -2.2}}, "states_at_the_fermi_level_per_eV_per_atom": 0.3, "mean_states_per_eV_per_atom_in_ranges_from_the_fermi_level": {"−1.5 to 0 eV": 0.58, "−0.3 to 0 eV": 0.35, "0 to 0.3 eV": 0.19, "0 to 1.5 eV": 0.64}, "shares_at_the_fermi_level_percent": {"Pt 5d": 92, "Sn 5p": 5, "Ti 3d": 2, "the rest": 1}, "states_at_the_fermi_level_per_eV_per_atom_of_its_element": {"Ti 3d": 0.074, "Pt 5d": 0.36, "Sn 5s": 0.001, "Sn 5p": 0.086}}, "structure": {"cell": {"a": 3.994, "c": 16.047}, "sites": [["Ti", "1a", 0, 0, 0], ["Pt", "1c", 0.5, 0.5, 0], ["Pt", "1d", 0.5, 0.5, 0.5], ["Pt", "2h", 0.5, 0.5, 0.2461], ["Pt", "4i", 0, 0.5, 0.1173], ["Pt", "4i", 0, 0.5, 0.3733], ["Sn", "1b", 0, 0, 0.5], ["Sn", "2g", 0, 0, 0.2471]], "relaxed_in": "r²SCAN", "starting_structure": "a calculated one from the Alexandria database"}, "ground_state": {"method": "r²SCAN", "program": "our DFT code", "energy_above_hull_meV_per_atom": 0, "magnetic_order": "none"}, "notes_on_the_results": {"notes": ["Within 1.5 eV of the Fermi level the density of states, per eV and atom and averaged over about 0.1 eV, is highest (1.16) at the lower end of that range. Within 1.5 eV of the Fermi level it is lowest (0.16) at +0.20 eV."]}, "run_times": {"this_property": ["Our DFT code, r²SCAN single point with density of states (16 atoms, 243 k-points, 1,156-point k-mesh for the density of states): 45 s on 16 vCPUs (Intel Xeon)."]}}